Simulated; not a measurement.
{"formula": "WCr2Pt8", "space_group": "Immm", "property": "magnetic ground state among collinear orders", "method": {"name": "r²SCAN", "program": "dft", "known_error": "On metals of V to Ni other than oxides and halides in our tests, it told rightly whether a magnet has a net moment or is an antiferromagnet in 82 of 96, made strong magnets' net moments 14% too large on average, and gave moments to 13 of 22 that have no magnetic order. Its competing phases and elements may have used any of our builds. Put on one zero, their energies agreed within 0.13 meV per atom in nine of ten, but about one magnetic run in fifty ended in another state."}, "notes": ["The moments are spins alone, and a site's is that within a sphere whose radius is about 0.4 of its atom's shortest bond.", "The values with spin–orbit coupling rest on a further run, with no atom moved and the spins started along c. All the others leave it out.", "r²SCAN puts the magnetic metals Cr, Fe and Co too low in energy beside many of their compounds, so one that has been made can seem unstable, most of all where that element is among its competing phases.", "Plain r²SCAN's moments in the antiferromagnetic metals that we tested were about right where the measured ones are large, but 1 to 2 μB too high where those are about 2 μB or less. Plain r²SCAN also gives moments, small or large, to many metals that have no magnetic order."], "caution": "Some of these results are doubtful; see the notes after them.", "values": {"magnetic_order": "antiferromagnetic", "kind_of_order_is_decided_in_this_method": true, "net_moment_μB_per_formula_unit": 0.0, "site_moments_μB": {"Cr": [3.01, -3.01]}, "with_spin_orbit": {"sizes_of_spin_moments_μB": {"Cr": 3.01}}, "without_it_on_the_same_k_points": {"sizes_of_spin_moments_μB": {"Cr": 3.01}}, "list_of_orders": [{"order": "the ground state's order (spins opposed in all of the Cr–Cr pairs at 3.75 Å, none at 3.88 Å and none at 4.75 Å)", "energy_meV_per_magnetic_atom": -60}, {"order": "spins opposed in all of the Cr–Cr pairs at 3.75 Å, none at 3.88 Å and all at 4.75 Å", "energy_meV_per_magnetic_atom": -55}, {"order": "spins opposed in none of the Cr–Cr pairs at 3.75 Å, all at 3.88 Å and half at 4.75 Å", "energy_meV_per_magnetic_atom": -40}, {"order": "spins opposed in all of the Cr–Cr pairs at 3.75 Å, all at 3.88 Å and half at 4.75 Å", "energy_meV_per_magnetic_atom": -34}, {"order": "parallel spins", "energy_meV_per_magnetic_atom": 0}]}, "structure": {"cell": {"a": 3.864, "b": 7.713, "c": 11.591}, "sites": [["W", "2a", 0, 0, 0], ["Cr", "4i", 0, 0, 0.34], ["Pt", "4h", 0, 0.2403, 0.5], ["Pt", "4j", 0.5, 0, 0.1637], ["Pt", "8l", 0, 0.2554, 0.1641]], "relaxed_in": "r²SCAN", "starting_structure": "a calculated one from the Alexandria database"}, "ground_state": {"method": "r²SCAN", "program": "dft", "energy_above_hull_meV_per_atom": 74}, "notes_on_the_results": {"notes": ["By their coarse meshes of k-points, the list's energies can be several meV off.", "Spins are opposed in all of the Cr–Cr pairs at 3.71 Å and in none at 3.86 Å. The spins form (001) layers 2.1 to 3.7 Å apart, two up and two down.", "This is the lowest state found from nine collinear starts. The list's distances and energies, per Cr, are from rougher runs with fewer k-points, on the structure relaxed from parallel spins. With the two compared states relaxed and with the full k-points, this state lies 67 meV per Cr below parallel spins. The list leaves out further states, from −31 up."]}}